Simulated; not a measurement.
{"formula": "Zr2Zn3Sn", "space_group": "Fmmm", "property": "plasma frequency and Fermi velocity", "method": {"name": "r²SCAN", "program": "The DFT code and BoltzTraP2 26.3.1", "known_error": "In our tests on 28 metals, its plasma frequencies missed the measured ones by 13% in the median and were mostly too high, most of all in the magnets Fe and FeSn, at 1.7 and 2.6 times the measured."}, "notes": ["BoltzTraP2 interpolated the bands from 1144 irreducible k-points. The sums over the Fermi surface are at 300 K, without spin–orbit coupling. The plasma frequency is Drude's, unscreened. All electrons are taken to have one mean free path λ, which isn't calculated. Correlations that make electrons heavier are left out."], "structure": {"cell": {"a": 6.522, "b": 8.803, "c": 15.257}, "sites": [["Zr", "8f", 0.25, 0.25, 0.25], ["Zr", "8g", 0.2481, 0, 0], ["Zn", "8i", 0, 0, 0.1605], ["Zn", "16m", 0, 0.241, 0.0801], ["Sn", "8i", 0, 0, 0.3338]], "relaxed_in": "r²SCAN", "starting_structure": "a calculated one from the Alexandria database"}, "values": {"plasma_frequency_eV": 2.9, "rms_fermi_velocity_1e5_m_per_s": 4.14, "resistivity_times_mean_free_path_1e-16_ohm_m2": 26.8, "lowest_plasma_frequency_eV": 2.15, "highest_plasma_frequency_eV": 3.96, "resistivity_times_mean_free_path_along_best_axis_1e-16_ohm_m2": 15.8, "resistivity_times_mean_free_path_along_worst_axis_1e-16_ohm_m2": 43.0}, "ground_state": {"method": "r²SCAN", "program": "dft", "energy_above_hull_meV_per_atom": 27, "magnetic_order": "none"}, "notes_on_the_results": {"notes": ["The plasma frequency is 3.96 eV along a, 2.23 along c and 2.15 along b, with a root mean square of 2.90. On their own k-mesh, these sums have 0.34 states per eV and atom at the Fermi level.", "The resistivity times λ is 15.8 × 10⁻¹⁶ Ω m² along a, 39.2 along c and 43.0 along b, with a harmonic mean of 26.8."]}, "run_times": {"this_property": ["r²SCAN single point with band energies, 7 runs (12 atoms, 245 k-points): from 13 s (bands at 175 k-points) to 48 s (bands at 1,144 k-points) on 16 vCPUs (AMD EPYC), summing to 3.0 min.", "BoltzTraP2, band interpolation and Boltzmann transport, 4 runs (12 atoms, 7 bands): from 4 s (70 irreducible k-points) to 9 s (1,144 irreducible k-points) on 4 vCPUs (AMD EPYC), summing to 23 s.", "Together these used 50 vCPU-minutes."]}}